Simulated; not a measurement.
{"formula": "La2GeO4(CO3)", "space_group": "P-1", "property": "refractive index and optical absorption", "method": {"name": "r²SCAN by independent particles, moved to HSE06's gap, without excitons, local fields, phonons or spin–orbit coupling", "program": "dft", "known_error": "In our tests on 54 crystals with direct gaps over 1.2 eV, it missed the refractive index measured below the gap by 3% on average, while Abbe numbers were about a quarter too high, and absorption near the edge was often only half the measured."}, "notes": ["r²SCAN misplaces the f levels of La, so the transitions from or to them are unreliable.", "The onsets share the error of HSE06's gap. In our tests on 19 crystals other than halides to which it gave over 6 eV, HSE06 missed the measured gap, mostly an edge of absorption, by 0.65 eV on average, and was usually too narrow.", "The remaining notes are on the crystal's structure and ground state.", "The gap in r²SCAN is typically 20 to 30% too narrow, by our tests."], "structure": {"cell": {"a": 6.822, "b": 6.882, "c": 7.107, "alpha": 94.92, "beta": 117.62, "gamma": 90.9}, "sites": [["La", "2i", 0.2105, 0.3665, 0.2922], ["La", "2i", 0.2482, 0.1002, 0.7917], ["Ge", "2i", 0.255, 0.8537, 0.273], ["C", "2i", 0.3225, 0.5961, 0.7697], ["O", "2i", 0.0046, 0.719, 0.0929], ["O", "2i", 0.1589, 0.0323, 0.4018], ["O", "2i", 0.1871, 0.7268, 0.7593], ["O", "2i", 0.2394, 0.4258, 0.665], ["O", "2i", 0.3815, 0.9802, 0.1516], ["O", "2i", 0.4113, 0.6836, 0.4388], ["O", "2i", 0.468, 0.3691, 0.1211]], "relaxed_in": "r²SCAN", "starting_structure": "a guess, made by putting other elements into another crystal's structure, and relaxing or resizing it with learned potentials"}, "values": {"refractive_index_at_long_wavelengths": 1.83, "electronic_permittivity": 3.35, "refractive_index_at_589_nm": 1.85, "refractive_index_at_589_nm_by_polarisation": {"at 11° from c": 1.8, "at 19° from b": 1.87, "at 34° from a": 1.89}, "birefringence_at_long_wavelengths": 0.079, "birefringence_at_589_nm": 0.082, "abbe_number": 52, "onset_of_direct_absorption_at_1_per_μm_eV": 6.48, "onset_above_band_gap_eV": 0.3, "onset_of_direct_absorption_at_10_per_μm_eV": 6.99, "direct_absorption_at_589_nm_per_μm": 0, "efficiency_of_an_ideal_solar_cell_0.5_μm_thick_by_direct_absorption_percent": 0.0}, "ground_state": {"method": "r²SCAN", "program": "dft", "energy_above_hull_meV_per_atom": 0, "magnetic_order": "none"}, "notes_on_the_results": {"notes": ["Every transition is moved up by 1.34 eV, which makes the least direct gap 6.18 eV, as in HSE06. That is also its band gap.", "The transition across r²SCAN's least direct gap, at Γ, is forbidden or nearly so: its Kane energy 2|p|²/m is under 0.01 eV. The first transition at that point whose mean Kane energy is 1 eV or more lies 1.19 eV higher.", "Direct absorption that is under 1 per μm, but can still matter in a thick piece, begins at the least direct gap of 6.18 eV.", "Some polarisation reaches 1 per μm at 6.45 eV, and at 6.58 eV all of them do, a spread of 0.14 eV. The first polarisation lies at 15° from a and the last at 36° from c, 73° apart.", "Up to 13 eV, the mean ε₂, smoothed, has peaks of 4.6 at 9.2 eV and 4.0 at 11.7 eV."]}, "run_times": {"this_property": ["HSE06 single point with band energies (22 atoms, 3×3×3 k-mesh, bands at 7 k-points): 30 s on 16 vCPUs (AMD EPYC).", "r²SCAN single point with independent-particle optics, 2 runs (22 atoms, 4×4×4 k-mesh): 16 s (1 k-point for the optics, 89 empty bands) and 4.9 min (113 empty bands) on 16 vCPUs (AMD EPYC).", "Together these used 90 vCPU-minutes."]}}